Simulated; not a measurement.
{"formula": "LuTiO3I", "space_group": "C2/m", "property": "spin–orbit splittings at the band edges", "method": {"name": "r²SCAN with spin–orbit coupling", "program": "dft", "known_error": "In our tests on 11 semiconductors with no atom heavier than tellurium, r²SCAN's split-off energies were typically 5% under the measured ones (in Carrier and Wei, arXiv:cond-mat/0403409), while its gaps are usually too narrow, and its spin splittings have had only one test against measurement (Sakano et al., arXiv:1205.3005)."}, "notes": ["The bands, and so the gap, were made self-consistent with spin–orbit coupling, with no atom moved.", "The crystal has an inversion, which with time reversal keeps every level twofold, so no band's spins are split.", "r²SCAN puts lutetium's filled 4f level too high, so it may form the valence top here or mix into it, where a real crystal's doesn't.", "Coordinates of k are in the reciprocal axes of the conventional cell.", "The remaining notes are on the crystal's structure and ground state.", "The gap in r²SCAN+rVV10 is typically 20 to 30% too narrow, by our tests.", "With spin–orbit coupling a gap in r²SCAN+rVV10 is usually too narrow, so it needn't be nearer the real one than the gap without."], "values": {"r²SCAN_gap_without_the_coupling_eV": 1.95, "r²SCAN_gap_with_the_coupling_eV": 1.83, "valence_top_at": "Γ", "conduction_bottom_at": "zone-boundary point k = (1, 0, 0)", "valence_spin_splitting_meV": 0, "valence_spin_splitting_coefficient_α_eV_Å": 0, "conduction_spin_splitting_meV": 0, "conduction_spin_splitting_coefficient_α_eV_Å": 0}, "structure": {"cell": {"a": 9.49, "b": 3.897, "c": 12.275, "beta": 103}, "sites": [["Lu", "4i", 0.2585, 0, 0.2298], ["Ti", "4i", 0.1255, 0, 0.9445], ["O", "4i", 0.0717, 0, 0.0989], ["O", "4i", 0.1732, 0, 0.8066], ["O", "4i", 0.3303, 0, 0.0517], ["I", "4i", 0.3989, 0, 0.6344]], "relaxed_in": "r²SCAN+rVV10", "starting_structure": "a calculated one, made by putting other elements into a structure from the Materials Project or the Crystallography Open Database and relaxing it with the learned potential PET-OMat"}, "ground_state": {"method": "r²SCAN+rVV10", "program": "dft", "energy_above_hull_meV_per_atom": 19, "magnetic_order": "none"}, "notes_on_the_results": {"notes": ["Without the coupling, neither edge is a threefold level that lies clear of the other bands, so no split-off energy is given."]}, "run_times": {"this_property": ["r²SCAN single point, 2 runs (12 atoms): 13 s (48 k-points) and 36 s (200 k-points) on 4 vCPUs (Intel Xeon).", "r²SCAN single point with band energies (12 atoms, 48 k-points, bands at 102 k-points): 11 s on 16 vCPUs (Intel Xeon).", "r²SCAN single point with band energies (12 atoms, 48 k-points, bands at 21 k-points): 17 s on 4 vCPUs (Intel Xeon).", "r²SCAN+SOC single point with band energies (12 atoms, 48 k-points, with a search for the band edges over many further k-points): 35 s on 16 vCPUs (Intel Xeon).", "Together these used 17 vCPU-minutes."]}}